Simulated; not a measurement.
{"material": "Cmcm VB(010) on I4/mcm TiSb₂(110)", "family": "joints between two conductors", "design": {"substrate": "TiSb2", "film": "VB", "fit": 1}, "method": "One abrupt interface between two stoichiometric slabs in vacuum, at 0 K, with the film strained to the substrate. Indices are on the axes of each space group's standard setting. Each crystal was relaxed beforehand in r²SCAN+rVV10 in VASP. The learned potential PET-MAD ranked its faces and endings, and with D3 chose the arrangement, and but for magnetic metals and some other magnets set the film's thinning and inner displacements and each slab's far face, which DFT holds as they are. r²SCAN+rVV10 in our DFT code (PAW, 480 eV, dipole correction) relaxed up to 6 Å on each side of the interface, and the same atoms of each slab alone, for up to three pairs of endings. The values are those of the pair with the highest work of separation less the cost of its two cuts, which is the potential's less what the bare slabs gain in DFT.", "check_against_measurements": {"summary": "The works were compared with published values for 30 pairs. The 6 pairs of solid elements, whose values rest on estimated surface energies, were 0.27 J/m² off (root mean square), but the 24 of a metal on a carbide, nitride or boride, mostly measured as liquid drops and then raised by 28% (the median by which the solid metals' calculated surface energies exceed their liquids' measured surface tensions), were 1.3 J/m² too high on average, and their differences hardly beat predicting none (1.15 against 1.26 J/m²). The work functions of 41 faces, nearly all of elements, were 0.31 eV off, and 0.11 eV too low on average. Works between other compounds, and the distance, are unchecked. About a fifth of the library was added after this comparison: most of its magnets, ordered alloys and semimetals, every crystal of over 24 atoms, and those with Pr, Nd or a noble gas.", "properties": {"work of separation": {"bar": "missed, with an error in a change of 1.18 J/m², against a bar of 0.45 and 1.44 for predicting no change", "least_change_taken_as_resolved": "1.45 J/m²"}, "contact potential": {"bar": "missed, with an error in a change of 0.41 eV, against a bar of 0.30 and 0.82 for predicting no change", "least_change_taken_as_resolved": "0.45 eV"}}}, "warnings": ["Nothing tests how far the two crystals would react in time, or whether this interface could be grown. Other faces, endings or oxygen contents can give very different values."], "caution": "Some of these results are doubtful; see the notes after them.", "substrate": {"formula": "TiSb2", "space_group": "I4/mcm", "lattice_lengths_A": [6.677, 6.677, 5.785], "face": "(110)", "cells_in_the_ending": 1, "outer_planes_before_relaxing": "Sb, Ti₂ at 0.9 Å, Sb at 1.9 Å", "on_the_relaxed_bare_face": "each element's outermost atom lies at a depth of 0.0 Å for Sb and 1.1 Å for Ti", "bare_work_function_eV": 4.8}, "film": {"formula": "VB", "space_group": "Cmcm", "lattice_lengths_A": [3.031, 7.999, 2.955], "face": "(010)", "cells_in_the_ending": 1, "outer_planes_before_relaxing": "V, B at 0.7 Å, B at 1.7 Å, V at 2.4 Å", "on_the_relaxed_bare_face": "each element's outermost atom lies at a depth of 0.0 Å for V and 0.5 Å for B", "note": "The lattice lengths are the unstrained crystal's, and the bare levels the strained film's.", "bare_work_function_eV": 3.83}, "fit": "6 cells of VB(010) on 2 of TiSb₂(110), with [001] along [001], in 54.6 Å² and 108 atoms; the film is strained by +3.9% and −2.1% in the plane and −0.3% along its normal", "values": {"work_of_separation_J_per_m2": 3.22, "shortest_distance_across_A": 2.41, "contact_potential_eV": -0.97}, "standard_errors": {}, "definitions": {"work_of_separation_J_per_m2": "The energy to part the interface into two relaxed slabs, with the film still strained.", "shortest_distance_across_A": "The shortest distance between an atom of the substrate and one of the film.", "contact_potential_eV": "The film's work function less the substrate's, on the bare faces that join."}, "search": ["the learned potential PET-MAD, with D3's dispersion, relaxed 32 placings of 4 pairs of endings, and has a work of separation of 3.25 J/m² for this one", "TiSb₂ ends, before relaxing and in one cell of its face, in Sb, Ti₂ at 0.9 Å, Sb at 1.9 Å", "VB ends, before relaxing and in one cell of its face, in V, B at 0.7 Å, B at 1.7 Å, V at 2.4 Å"], "other_endings": ["in the same DFT with TiSb₂ ending in Sb₂, Sb at 1.4 Å, Ti₂ at 2.4 Å, which ranks 0.23 J/m² behind: contact potential −1.20 eV and work of separation 3.02 J/m², with a bare work function of 5.03 eV for TiSb₂ and B–Sb nearest across (its joined cell's furthest atom, of Sb, moved 0.52 Å)", "in the same DFT with VB ending in B, V at 0.7 Å, V at 2.3 Å, B at 3.0 Å, which ranks 1.00 J/m² behind: contact potential +0.58 eV and work of separation 2.58 J/m², with a bare work function of 5.38 eV for VB and B–Ti nearest across (its joined cell's furthest atom, of Sb, moved 0.44 Å)"], "bonding": "shortest distance across 2.41 Å (B–Sb, the film's atom first); contacts within 1.17 times their covalent radii and 0.7 Å of both atoms' shortest: B–Sb 3.7 per nm² at 2.41 Å, B–Ti 3.7 per nm² at 2.49 Å, V–Ti 18.3 per nm² at 2.67–3.22 Å, V–Sb 22.0 per nm² at 2.69–3.09 Å", "structure": {"cell_A": [[3.022, 4.933, 0.0], [-8.053, 4.933, 0.0], [0.0, 0.0, 38.4]], "symbols": "Sb Sb Sb Ti Ti Sb Sb Sb Sb Ti Ti Sb Sb Sb Sb Ti Ti Sb Sb Sb Sb Ti Ti Sb Sb Sb Sb Ti Ti Sb Sb Sb Sb Ti Ti Sb V B B V V B B V V B B V V B B V V B B V V B B V V B B V V B B V V B B V V B B V V B B V V B B V V B B V V B B V V B B V V B B V V B B V V B B V", "substrate_atoms": 36, "positions_from_the_learned_potential_A": [[-5.83, 6.96, 6.97], [-3.24, 5.38, 6.97], [-0.49, 3.71, 8.26], [-5.79, 8.63, 9.35], [0.75, 1.23, 9.35], [-4.53, 6.17, 10.19], [-1.73, 4.45, 11.67], [0.72, 2.95, 11.67], [-4.53, 6.17, 13.11], [0.76, 1.23, 14.04], [-5.79, 8.63, 14.04], [-0.56, 3.71, 14.99], [-5.68, 6.92, 16.26], [-3.28, 5.34, 16.47], [-0.6, 3.75, 18.02], [2.17, 3.83, 18.41], [-7.14, 6.13, 18.42], [-4.79, 6.81, 19.66], [-3.31, 2.03, 6.97], [-0.73, 0.45, 6.97], [-6.03, 3.71, 8.26], [-3.27, 3.7, 9.35], [-1.76, 6.17, 9.35], [-2.01, 1.23, 10.19], [-4.24, 9.38, 11.67], [-4.82, 2.95, 11.67], [1.01, 6.17, 13.11], [-1.76, 6.17, 14.04], [-3.27, 3.7, 14.04], [-2.99, 8.58, 14.98], [-0.3, 6.91, 16.47], [-0.82, 0.56, 16.26], [-2.93, 8.56, 18.02], [-3.53, 3.13, 19.35], [-2.15, 5.68, 19.35], [-1.34, 1.29, 19.65], [-2.39, 2.15, 31.43], [1.22, 5.02, 30.89], [-1.04, 1.32, 29.87], [2.56, 4.2, 29.22], [-1.05, 1.33, 27.56], [-0.12, 5.85, 26.92], [-2.39, 2.15, 25.9], [1.22, 5.03, 25.26], [-2.38, 2.14, 23.59], [1.23, 5.01, 22.94], [-1.04, 1.32, 22.03], [-5.45, 9.12, 21.25], [0.3, 0.5, 31.43], [-4.15, 8.31, 30.89], [-6.41, 4.61, 29.87], [-2.8, 7.49, 29.22], [-6.41, 4.61, 27.56], [2.56, 4.2, 26.92], [0.3, 0.5, 25.9], [-4.15, 8.31, 25.26], [0.3, 0.5, 23.61], [-4.14, 8.32, 22.95], [-6.42, 4.63, 21.97], [-2.75, 7.54, 21.29], [-5.07, 3.79, 31.43], [-1.46, 6.67, 30.89], [-3.73, 2.97, 29.87], [-0.12, 5.85, 29.22], [-3.73, 2.97, 27.56], [-2.81, 7.49, 26.92], [-5.07, 3.79, 25.9], [-1.46, 6.67, 25.25], [-5.06, 3.79, 23.6], [-1.47, 6.67, 22.93], [-3.7, 2.96, 21.9], [-0.2, 5.83, 21.32], [-0.88, 4.61, 31.43], [-0.29, 2.56, 30.89], [0.47, 3.79, 29.87], [1.05, 1.74, 29.22], [0.46, 3.79, 27.56], [-1.63, 3.38, 26.92], [-0.88, 4.61, 25.9], [-0.29, 2.56, 25.26], [-0.88, 4.62, 23.6], [-0.28, 2.57, 22.95], [0.48, 3.79, 21.97], [1.02, 1.76, 21.25], [1.81, 2.97, 31.43], [-5.66, 5.85, 30.89], [-4.9, 7.08, 29.87], [-4.32, 5.02, 29.22], [-4.9, 7.08, 27.56], [1.05, 1.74, 26.92], [1.81, 2.97, 25.9], [-5.66, 5.85, 25.26], [1.81, 2.97, 23.61], [-5.67, 5.84, 22.94], [-4.91, 7.09, 22.03], [-4.29, 4.94, 21.32], [-3.56, 6.26, 31.43], [-2.97, 4.2, 30.89], [-2.22, 5.43, 29.87], [-1.63, 3.38, 29.22], [-2.22, 5.44, 27.56], [-4.32, 5.02, 26.92], [-3.56, 6.26, 25.9], [-2.97, 4.2, 25.25], [-3.56, 6.26, 23.59], [-2.96, 4.2, 22.93], [-2.24, 5.46, 21.9], [-1.62, 3.45, 21.29]], "relaxed_positions_A": [[-5.83, 6.96, 6.97], [-3.24, 5.38, 6.97], [-0.49, 3.71, 8.26], [-5.79, 8.63, 9.35], [0.75, 1.23, 9.35], [-4.53, 6.17, 10.19], [-1.73, 4.45, 11.67], [0.72, 2.95, 11.67], [-4.53, 6.17, 13.11], [0.76, 1.23, 14.04], [-5.79, 8.63, 14.04], [-0.52, 3.7, 14.91], [-5.67, 6.88, 16.28], [-3.18, 5.39, 16.49], [-0.63, 3.83, 18.88], [2.28, 3.74, 18.44], [-7.28, 6.2, 18.44], [-5.17, 6.62, 19.97], [-3.31, 2.03, 6.97], [-0.73, 0.45, 6.97], [-6.03, 3.71, 8.26], [-3.27, 3.7, 9.35], [-1.76, 6.17, 9.35], [-2.01, 1.23, 10.19], [-4.24, 9.38, 11.67], [-4.82, 2.95, 11.67], [1.01, 6.17, 13.11], [-1.76, 6.17, 14.04], [-3.27, 3.7, 14.04], [-3.01, 8.61, 14.91], [-0.3, 7.01, 16.49], [-0.86, 0.55, 16.27], [-2.86, 8.58, 18.88], [-3.74, 2.38, 19.73], [-2.74, 5.15, 19.73], [-1.33, 0.88, 19.97], [-2.66, 1.7, 31.77], [0.95, 4.58, 31.23], [-1.32, 0.88, 30.21], [2.29, 3.75, 29.56], [-1.32, 0.88, 27.91], [-0.39, 5.4, 27.26], [-2.66, 1.7, 26.25], [0.95, 4.58, 25.6], [-2.66, 1.7, 23.92], [0.94, 4.57, 23.29], [-1.32, 0.87, 22.38], [-5.76, 8.68, 21.66], [0.02, 0.06, 31.77], [-4.42, 7.86, 31.23], [-6.69, 4.16, 30.21], [-3.08, 7.04, 29.56], [-6.69, 4.17, 27.91], [2.29, 3.76, 27.26], [0.02, 0.05, 26.25], [-4.42, 7.86, 25.6], [0.01, 0.06, 23.96], [-4.41, 7.87, 23.29], [-6.71, 4.18, 22.31], [-3.04, 7.08, 21.56], [-5.34, 3.34, 31.77], [-1.73, 6.22, 31.23], [-4.0, 2.52, 30.21], [-0.39, 5.4, 29.56], [-4.0, 2.52, 27.91], [-3.08, 7.04, 27.26], [-5.34, 3.34, 26.25], [-1.74, 6.22, 25.57], [-5.34, 3.33, 23.91], [-1.74, 6.22, 23.21], [-3.98, 2.5, 22.2], [-0.44, 5.36, 21.55], [-1.15, 4.17, 31.77], [-0.56, 2.11, 31.23], [0.19, 3.34, 30.21], [0.78, 1.29, 29.56], [0.19, 3.34, 27.91], [-1.91, 2.93, 27.26], [-1.15, 4.17, 26.25], [-0.56, 2.11, 25.6], [-1.16, 4.17, 23.91], [-0.56, 2.12, 23.29], [0.21, 3.33, 22.31], [0.78, 1.29, 21.66], [1.53, 2.52, 31.77], [-5.93, 5.4, 31.23], [-5.17, 6.63, 30.21], [-4.59, 4.58, 29.56], [-5.18, 6.63, 27.91], [0.78, 1.29, 27.26], [1.54, 2.52, 26.25], [-5.93, 5.4, 25.6], [1.54, 2.51, 23.96], [-5.94, 5.39, 23.29], [-5.18, 6.63, 22.38], [-4.6, 4.52, 21.56], [-3.83, 5.81, 31.77], [-3.25, 3.75, 31.23], [-2.49, 4.99, 30.21], [-1.9, 2.93, 29.56], [-2.49, 4.99, 27.91], [-4.59, 4.58, 27.26], [-3.83, 5.81, 26.25], [-3.25, 3.75, 25.57], [-3.83, 5.81, 23.92], [-3.25, 3.75, 23.21], [-2.52, 5.0, 22.2], [-1.89, 2.99, 21.56]], "largest_force_eV_per_A": 0.064}, "notes_on_the_results": {"warnings": ["The joined cell has rearranged, moving an atom of Ti in TiSb₂ by 1.7 Å, and another search could end elsewhere."]}, "run_times": ["structure search with the learned potential PET-MAD and D3 (108 atoms): 131 s on 16 vCPUs (Intel Xeon).", "r²SCAN+rVV10 relaxation of a slab in our DFT code, 7 runs (36 to 108 atoms): 33 to 719 s each on 16 vCPUs (AMD EPYC, Intel Xeon).", "r²SCAN+rVV10 single point of a slab in our DFT code, 7 runs (36 to 108 atoms): 29 to 236 s each on 16 vCPUs (AMD EPYC, Intel Xeon)."]}